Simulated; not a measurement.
{"formula": "Hg4ZnTe5", "space_group": "R3m", "property": "Bader charges", "method": {"name": "r²SCAN+rVV10, with Bader's analysis of the density", "program": "our DFT code", "known_error": "In our tests on over 100 crystals, our DFT code's and VASP's mean charges of an element differed by 0.01 e in the median, and by about 0.3 e at most, in perchlorates, where our DFT code's match a calculation with all the electrons."}, "notes": ["Sites are numbered by element in the order of the structure's list, and are given only where an element's atoms differ by 0.05 e or more.", "A Bader charge is not an oxidation state: in a salt it's usually smaller, and in an alloy it also counts how the atoms share the space.", "Our own script averages the atoms' charges, and gives any maximum of the density on a bond between two like atoms of a non-metal or metalloid to those atoms.", "Electrons between the atoms, as in an electride, count as an atom's unless the density has a maximum there.", "The values leave out spin–orbit coupling."], "caution": "The crystal's structure or ground state is in some doubt; see the notes after the results.", "structure": {"cell": {"a": 4.548, "c": 55.91}, "sites": [["Hg", "3a", 0, 0, 0], ["Hg", "3a", 0, 0, 0.1967], ["Hg", "3a", 0, 0, 0.4015], ["Hg", "3a", 0, 0, 0.5984], ["Zn", "3a", 0, 0, 0.7998], ["Te", "3a", 0, 0, 0.1462], ["Te", "3a", 0, 0, 0.3513], ["Te", "3a", 0, 0, 0.5482], ["Te", "3a", 0, 0, 0.7527], ["Te", "3a", 0, 0, 0.9497]], "relaxed_in": "r²SCAN+rVV10", "starting_structure": "a calculated one from the Materials Project"}, "values": {"mean_charges_e": {"Hg": 0.16, "Zn": 0.61, "Te": -0.25}, "charges_of_unlike_sites_e": {"Te1": -0.49, "Te2": -0.16, "Te3": -0.17, "Te4": -0.27, "Te5": -0.16}, "mean_basin_volumes_Å3": {"Hg": 29.6, "Zn": 18.3, "Te": 39.5}}, "ground_state": {"method": "r²SCAN+rVV10", "program": "our DFT code", "energy_above_hull_meV_per_atom": 14, "magnetic_order": "none"}, "notes_on_the_results": {"notes": ["The remaining notes are on the crystal's structure and ground state.", "The ground state's bands, in r²SCAN+rVV10, touch or overlap only slightly, and that functional can close a real gap."]}, "run_times": {"this_property": ["Our DFT code, r²SCAN+rVV10 single point with Bader charges (10 atoms, 289 k-points): 26 s on 16 vCPUs (AMD EPYC)."]}}